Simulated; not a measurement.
{"formula": "CdFe2O4", "space_group": "Fd-3m", "property": "relaxed structure and ground state", "method": {"name": "PBE", "program": "dft", "in_general": "The crystal is relaxed with density functional theory in a plane-wave PAW code, using PBE, a GGA functional, with spin. DFT starts from a learned potential's guess (PET-MAD or PET-OMat) where that lies near the starting structure, and from the starting structure too where the guess goes far. A few collinear magnetic orders are tried wherever a moment survives, and the relaxation keeps the starting symmetry unless such an order lowers it. All this is at 0 K, for perfectly ordered crystals, without zero-point energy, spin–orbit coupling, a Hubbard U or long-range dispersion forces."}, "values": {"volume_Å3_per_atom": 12.08, "density_g_per_cm3": 5.66, "formation_energy_eV_per_atom": -1.139, "band_gap_eV": 0.49, "least_direct_gap_eV": 0.55, "magnetic_order": "antiferromagnetic", "net_spin_moment_μB_per_formula_unit": 0.0, "largest_atomic_spin_moment_μB": 3.62}, "structure": {"origin_choice": 2, "cell": {"a": 8.779}, "sites": [["Cd", "8a", 0.125, 0.125, 0.125], ["Fe", "16d", 0.5, 0.5, 0.5], ["O", "32e", 0.268, 0.268, 0.268]], "relaxed_in": "PBE", "starting_structure": "a calculated one from the Materials Project", "before_relaxation": {"space_group": "Fd-3m", "origin_choice": 2, "cell": {"a": 8.736}, "sites": [["Cd", "8a", 0.125, 0.125, 0.125], ["Fe", "16d", 0.5, 0.5, 0.5], ["O", "32e", 0.2672, 0.2672, 0.2672]]}}, "notes_on_the_results": {"notes": ["Relaxed CdFe₂O₄: space group Fd-3m, 14 atoms in the primitive cell, 12.08 Å³ per atom, 5.66 g/cm³", "Neighbours: Cd has 4 O at 2.18 Å [CdO₄ tetrahedron]. Fe has 6 O at 2.05 Å [FeO₆ octahedron, angles 81 to 99°]. O has 3 Fe at 2.05 Å and 1 Cd at 2.18 Å. The shortest Fe–Fe distance is 3.10 Å, Cd–Fe 3.64 Å and Cd–Cd 3.80 Å.", "Formation energy: −1.139 eV per atom, from hcp Cd (space group P6_3/mmc), ferromagnetic bcc Fe (space group Im-3m) and O₂ molecules.", "Magnetism: antiferromagnetic, with no net moment. Spins are opposed in 2/3 of the Fe–Fe pairs at 3.10 Å. The spins form (210) layers 1.0 Å apart, two up and two down. The moments within atomic spheres, whose radii are about 0.4 of each atom's shortest bond and so grow with it, are Fe ±3.62, O ±0.07 μB.", "This is the lowest state found from 14 collinear starts. On the structure relaxed from parallel spins, rougher runs with fewer k-points give the states these energies in meV per Fe, by the share of Fe–Fe pairs that are opposed: this order (2/3 at 3.12 Å and 1/3 at 5.40 Å), −157; 2/3 at 3.12 Å and 2/3 at 5.40 Å, −145; half at 3.12 Å and half at 5.40 Å, −109; 1/3 at 3.12 Å and 2/3 at 5.40 Å, −102; parallel, 0. With each relaxed and with the full k-points, this state lies 169 meV per Fe below parallel spins. The list leaves out the state without moments, which lies at +639. In the list, the states at −109 and 0 are metals.", "This order strains the crystal by up to 1.2% and shifts atoms by up to 0.02 Å, which is averaged out in the structure above. Before that averaging, Fe has 6 O (4 at 2.04 and 2 at 2.07 Å).", "Band gap (PBE): 0.49 eV, indirect. The least direct gap is 0.55 eV. That is in the zone of the magnetic cell, which is twice as large as the crystal's primitive cell and folds its bands."]}, "run_times": {"this_calculation": ["PBE single point, 21 runs: from 5 s (14 atoms, 5×5×5 k-mesh, light settings) to 43 s (28 atoms, 108 k-points, spin-polarised) on 4 vCPUs, summing to 4.3 min.", "PBE relaxation, 2 runs (14 atoms, 6×6×6 k-mesh): 9 s (6 steps) and 14 s (spin-polarised, 5 steps) on 4 vCPUs.", "PBE relaxation (28 atoms, 64 k-points, spin-polarised, 5 steps): 28 s on 16 vCPUs (Intel Xeon).", "PBE single point with band energies, 3 runs (28 atoms, 108 k-points, spin-polarised): from 17 s (bands at 6 k-points) to 71 s (bands at 62 k-points) on 16 vCPUs, summing to 1.8 min.", "Together these used 55 vCPU-minutes."]}}